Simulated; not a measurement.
{"formula": "AgFe3(SO4)2(OH)6", "space_group": "R-3m", "property": "infrared spectrum", "method": {"name": "r²SCAN+U (U = 2.5 eV on Fe), from the harmonic vibrations at Γ and the Born charges, with those charges from Berry phases, and with the electronic permittivity in HSE06", "program": "dft", "known_error": "In our tests of r²SCAN on 200 measured infrared and Raman lines of 41 crystals, half of the frequencies were within 1.6% and nine in ten within 7%, soft ones worst, but no intensity was compared with a measurement; none of those tests was on a magnet."}, "notes": ["In our tests HSE06's electronic permittivity was 5% below the measured one in MnO, and 7 to 25% below PBEsol+U's in four oxides.", "By symmetry, the optical modes are 8A1g + 11Eg, seen in Raman spectra alone; 10A2u + 14Eu, seen in infrared spectra alone; and 4A1u + 3A2g, seen in neither.", "Only a few kinds of bond are examined in naming a mode's motion, so it may also stretch others.", "The magnetic order has less symmetry than the atoms, and the modes are averaged over its domains, so any splitting that it causes is left out.", "The lines are at their harmonic, transverse frequencies. Stability away from Γ wasn't calculated. Intensities are areas, averaged over directions and for a mole of the formula as it's written. A relative one has the largest as 100, and is null where symmetry forbids the line. Brackets give the direction of the field that is absorbed. Only the main shares of the kinetic energy are given.", "Harmonic stretches of bonds to H lie several per cent above the real ones.", "The remaining notes are on the crystal's structure and ground state.", "In our tests on oxides, the gap in r²SCAN with a U missed measured ones by 0.5 eV on average, and was about as often too wide as too narrow.", "r²SCAN+U can choose the wrong magnetic order, or give one to a crystal that really has none."], "caution": "The crystal's structure or ground state is in some doubt; see the notes after the results.", "values": {"infrared_active_lines": 24, "strongest_line_cm-1": 3525, "its_intensity_km_per_mol": 4970, "total_intensity_km_per_mol": 22784, "highest_polar_longitudinal_frequency_cm-1": 3588, "lines": [{"frequency_cm-1": 39, "symmetry": "Eu (⊥ c)", "relative_intensity": 1, "raman_active": false, "kinetic_energy": "Ag 79%"}, {"frequency_cm-1": 89, "symmetry": "A2u (∥ c)", "relative_intensity": 1, "raman_active": false, "kinetic_energy": "Ag 80%"}, {"frequency_cm-1": 104, "symmetry": "A1u", "relative_intensity": null, "raman_active": false, "kinetic_energy": "Fe 50%, O 49%"}, {"frequency_cm-1": 121, "symmetry": "A2g", "relative_intensity": null, "raman_active": false, "kinetic_energy": "O 100%", "motion": "turns SO₄ groups"}, {"frequency_cm-1": 125, "symmetry": "Eu (⊥ c)", "relative_intensity": 0, "raman_active": false, "kinetic_energy": "Fe 47%, O 43%"}, {"frequency_cm-1": 134, "symmetry": "Eg", "relative_intensity": null, "raman_active": true, "kinetic_energy": "O 71%, S 29%", "motion": "shifts SO₄ groups"}, {"frequency_cm-1": 157, "symmetry": "Eu (⊥ c)", "relative_intensity": 1, "raman_active": false, "kinetic_energy": "O 64%, Fe 29%"}, {"frequency_cm-1": 169, "symmetry": "Eg", "relative_intensity": null, "raman_active": true, "kinetic_energy": "O 94%", "motion": "shifts OH groups"}, {"frequency_cm-1": 172, "symmetry": "A1u", "relative_intensity": null, "raman_active": false, "kinetic_energy": "O 61%, Fe 38%", "motion": "turns SO₄ groups"}, {"frequency_cm-1": 207, "symmetry": "Eu (⊥ c)", "relative_intensity": 1, "raman_active": false, "kinetic_energy": "Fe 61%, O 37%"}, {"frequency_cm-1": 214, "symmetry": "Eu (⊥ c)", "relative_intensity": 20, "raman_active": false, "kinetic_energy": "O 61%, Fe 34%"}, {"frequency_cm-1": 228, "symmetry": "A1g", "relative_intensity": null, "raman_active": true, "kinetic_energy": "O 73%, S 26%", "motion": "shifts SO₄ groups"}, {"frequency_cm-1": 229, "symmetry": "Eg", "relative_intensity": null, "raman_active": true, "kinetic_energy": "O 100%", "motion": "turns SO₄ groups"}, {"frequency_cm-1": 237, "symmetry": "A2u (∥ c)", "relative_intensity": 4, "raman_active": false, "kinetic_energy": "O 83%", "motion": "shifts OH groups"}, {"frequency_cm-1": 255, "symmetry": "Eu (⊥ c)", "relative_intensity": 6, "raman_active": false, "kinetic_energy": "O 66%, Fe 33%", "motion": "turns SO₄ groups"}, {"frequency_cm-1": 294, "symmetry": "A1g", "relative_intensity": null, "raman_active": true, "kinetic_energy": "O 90%", "motion": "shifts OH groups"}, {"frequency_cm-1": 296, "symmetry": "A2u (∥ c)", "relative_intensity": 11, "raman_active": false, "kinetic_energy": "Fe 55%, O 35%"}, {"frequency_cm-1": 335, "symmetry": "A2u (∥ c)", "relative_intensity": 5, "raman_active": false, "kinetic_energy": "Fe 74%, O 20%"}, {"frequency_cm-1": 357, "symmetry": "Eg", "relative_intensity": null, "raman_active": true, "kinetic_energy": "O 93%", "motion": "shifts OH groups"}, {"frequency_cm-1": 419, "symmetry": "A2g", "relative_intensity": null, "raman_active": false, "kinetic_energy": "O 94%", "motion": "shifts OH groups"}, {"frequency_cm-1": 433, "symmetry": "A1g", "relative_intensity": null, "raman_active": true, "kinetic_energy": "O 93%", "motion": "shifts OH groups"}, {"frequency_cm-1": 434, "symmetry": "Eu (⊥ c)", "relative_intensity": 7, "raman_active": false, "kinetic_energy": "O 70%, Fe 26%", "motion": "stretches Fe–O"}, {"frequency_cm-1": 444, "symmetry": "A2u (∥ c)", "relative_intensity": 0, "raman_active": false, "kinetic_energy": "O 69%, Fe 25%", "motion": "shifts OH groups"}, {"frequency_cm-1": 446, "symmetry": "Eg", "relative_intensity": null, "raman_active": true, "kinetic_energy": "O 97%", "motion": "bends SO₄ groups"}, {"frequency_cm-1": 460, "symmetry": "Eu (⊥ c)", "relative_intensity": 26, "raman_active": false, "kinetic_energy": "O 83%", "motion": "bends SO₄ groups"}, {"frequency_cm-1": 488, "symmetry": "A1u", "relative_intensity": null, "raman_active": false, "kinetic_energy": "O 82%", "motion": "shifts OH groups"}, {"frequency_cm-1": 488, "symmetry": "Eu (⊥ c)", "relative_intensity": 30, "raman_active": false, "kinetic_energy": "O 79%, Fe 15%", "motion": "shifts OH groups"}, {"frequency_cm-1": 546, "symmetry": "Eg", "relative_intensity": null, "raman_active": true, "kinetic_energy": "O 91%", "motion": "shifts OH groups"}, {"frequency_cm-1": 586, "symmetry": "Eg", "relative_intensity": null, "raman_active": true, "kinetic_energy": "H 57%, O 33%", "motion": "turns OH groups"}, {"frequency_cm-1": 593, "symmetry": "A2u (∥ c)", "relative_intensity": 25, "raman_active": false, "kinetic_energy": "H 51%, O 40%"}, {"frequency_cm-1": 609, "symmetry": "A1g", "relative_intensity": null, "raman_active": true, "kinetic_energy": "O 81%, S 18%", "motion": "bends SO₄ groups"}, {"frequency_cm-1": 610, "symmetry": "Eu (⊥ c)", "relative_intensity": 0, "raman_active": false, "kinetic_energy": "O 61%, S 20%, H 16%", "motion": "bends SO₄ groups"}, {"frequency_cm-1": 621, "symmetry": "A2u (∥ c)", "relative_intensity": 2, "raman_active": false, "kinetic_energy": "H 45%, O 44%"}, {"frequency_cm-1": 652, "symmetry": "Eg", "relative_intensity": null, "raman_active": true, "kinetic_energy": "O 50%, H 35%", "motion": "bends SO₄ groups"}, {"frequency_cm-1": 697, "symmetry": "Eu (⊥ c)", "relative_intensity": 7, "raman_active": false, "kinetic_energy": "H 78%, O 19%", "motion": "turns OH groups"}, {"frequency_cm-1": 786, "symmetry": "A1g", "relative_intensity": null, "raman_active": true, "kinetic_energy": "H 95%", "motion": "turns OH groups"}, {"frequency_cm-1": 982, "symmetry": "A2g", "relative_intensity": null, "raman_active": false, "kinetic_energy": "H 94%", "motion": "turns OH groups"}, {"frequency_cm-1": 999, "symmetry": "A2u (∥ c)", "relative_intensity": 3, "raman_active": false, "kinetic_energy": "O 99%", "motion": "stretches S–O symmetrically"}, {"frequency_cm-1": 1002, "symmetry": "A1g", "relative_intensity": null, "raman_active": true, "kinetic_energy": "O 100%", "motion": "stretches S–O symmetrically"}, {"frequency_cm-1": 1021, "symmetry": "Eu (⊥ c)", "relative_intensity": 69, "raman_active": false, "kinetic_energy": "H 74%, O 17%", "motion": "turns OH groups"}, {"frequency_cm-1": 1030, "symmetry": "A1u", "relative_intensity": null, "raman_active": false, "kinetic_energy": "H 91%", "motion": "turns OH groups"}, {"frequency_cm-1": 1032, "symmetry": "Eg", "relative_intensity": null, "raman_active": true, "kinetic_energy": "H 74%, O 17%", "motion": "turns OH groups"}, {"frequency_cm-1": 1084, "symmetry": "Eu (⊥ c)", "relative_intensity": 40, "raman_active": false, "kinetic_energy": "O 46%, S 34%, H 20%", "motion": "stretches S–O antisymmetrically"}, {"frequency_cm-1": 1107, "symmetry": "Eg", "relative_intensity": null, "raman_active": true, "kinetic_energy": "O 48%, S 33%, H 19%", "motion": "stretches S–O antisymmetrically"}, {"frequency_cm-1": 1142, "symmetry": "A2u (∥ c)", "relative_intensity": 47, "raman_active": false, "kinetic_energy": "O 54%, S 46%", "motion": "stretches S–O antisymmetrically"}, {"frequency_cm-1": 1147, "symmetry": "A1g", "relative_intensity": null, "raman_active": true, "kinetic_energy": "O 55%, S 44%", "motion": "stretches S–O antisymmetrically"}, {"frequency_cm-1": 3525, "symmetry": "Eu (⊥ c)", "relative_intensity": 100, "raman_active": false, "kinetic_energy": "H 94%", "motion": "stretches O–H"}, {"frequency_cm-1": 3526, "symmetry": "Eg", "relative_intensity": null, "raman_active": true, "kinetic_energy": "H 94%", "motion": "stretches O–H"}, {"frequency_cm-1": 3566, "symmetry": "A2u (∥ c)", "relative_intensity": 49, "raman_active": false, "kinetic_energy": "H 94%", "motion": "stretches O–H"}, {"frequency_cm-1": 3575, "symmetry": "A1g", "relative_intensity": null, "raman_active": true, "kinetic_energy": "H 94%", "motion": "stretches O–H"}]}, "structure": {"cell": {"a": 7.374, "c": 16.433}, "sites": [["Ag", "3a", 0, 0, 0], ["Fe", "9d", 0.5, 0, 0.5], ["H", "18h", 0.1377, 0.8623, 0.5571], ["S", "6c", 0, 0, 0.3132], ["O", "6c", 0, 0, 0.4025], ["O", "18h", 0.1097, 0.8903, 0.7166], ["O", "18h", 0.1252, 0.8748, 0.1325]], "relaxed_in": "r²SCAN+U (U = 2.5 eV on Fe)", "starting_structure": "a measured one from the Crystallography Open Database"}, "ground_state": {"method": "r²SCAN+U", "program": "dft", "energy_above_hull_meV_per_atom": 0, "magnetic_order": "antiferromagnetic"}, "notes_on_the_results": {"notes": ["The Born charges, as means over directions and each element's atoms, are 1.45 for Ag, 3.73 for Fe, 0.58 for H, 4.04 for S and −1.73 for O. A line's dipole needn't follow from the mean Born charges, since their principal values run from 0.30 to 1.09 for H and from −2.97 to −0.91 for O.", "The remaining notes are on the crystal's structure and ground state.", "A non-collinear magnetic order, of which none was calculated, is likely to be lower.", "In its magnetic order, a distortion shifts atoms by up to 0.06 Å, which is averaged out in the structure that is given."]}, "run_times": {"this_property": ["r²SCAN+U finite-difference Γ-point phonons with their ground state (52 atoms, 36 k-points, spin-polarised): 86 min on 16 vCPUs (Intel Xeon).", "r²SCAN+U single point with Berry-phase polarisation, 79 runs (52 atoms, 60 k-points, spin-polarised): 45 s to 3.3 min each on 16 vCPUs, summing to 2.6 h.", "HSE06 single point (52 atoms, 12 k-points, spin-polarised): 58 s on 16 vCPUs (Intel Xeon).", "HSE06 DFPT permittivity and Born charges with their ground state (52 atoms, 12 k-points, further k-points of its own for the field's response, spin-polarised): 24 min on 32 vCPUs (Intel Xeon).", "Together these used 77 vCPU-hours."]}}